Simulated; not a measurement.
{"formula": "Mn3Cr3V2O16", "space_group": "P1", "property": "band gap", "method": {"name": "HSE06, without phonons or spin–orbit coupling", "program": "dft", "known_error": "In our tests on 44 magnetic insulators of 3d metals, HSE06 missed the measured gap, mostly an edge of absorption, by 0.7 eV on average, and was usually too wide."}, "notes": ["The least direct gap is taken within one spin.", "HSE06 can hold up moments and open a false gap in a compound that is really a metal, as many with one d electron or a mixed valence are.", "Coordinates of k are in the reciprocal axes of the conventional cell.", "The remaining notes are on the crystal's structure and ground state.", "r²SCAN+U can choose the wrong magnetic order, or give one to a crystal that really has none."], "values": {"band_gap_eV": 1.94, "gap_type": "indirect", "valence_top_at": "zone-boundary point k = (0.5, 0, −0.5)", "conduction_bottom_at": "Γ", "least_direct_gap_eV": 1.99, "least_direct_gap_at": "zone-boundary point k = (0.5, 0, −0.5)", "sizes_of_the_largest_moments_within_atomic_spheres_μB": {"Mn": 2.72, "Cr": 2.37, "V": 0.15, "O": 0.13}}, "structure": {"cell": {"a": 5.753, "b": 5.76, "c": 8.729, "alpha": 89.15, "beta": 89.69, "gamma": 60.43}, "sites": [["Mn", "1a", 0, 0, 0], ["Mn", "1a", 0.1724, 0.1834, 0.5055], ["Mn", "1a", 0.6616, 0.1825, 0.5049], ["Cr", "1a", 0.0135, 0.505, 0.0155], ["Cr", "1a", 0.4909, 0.5141, 0.9985], ["Cr", "1a", 0.6622, 0.6924, 0.5028], ["V", "1a", 0.1661, 0.6904, 0.2945], ["V", "1a", 0.5014, 0.0072, 0.7931], ["O", "1a", 0.0049, 0.0076, 0.3866], ["O", "1a", 0.0087, 0.5279, 0.3871], ["O", "1a", 0.1493, 0.6821, 0.8907], ["O", "1a", 0.1859, 0.1667, 0.888], ["O", "1a", 0.3003, 0.8273, 0.1258], ["O", "1a", 0.3029, 0.3942, 0.1348], ["O", "1a", 0.3478, 0.8825, 0.6303], ["O", "1a", 0.3535, 0.3101, 0.6263], ["O", "1a", 0.4815, 0.5282, 0.3841], ["O", "1a", 0.4916, 0.033, 0.3923], ["O", "1a", 0.6579, 0.1695, 0.8855], ["O", "1a", 0.6581, 0.6973, 0.8836], ["O", "1a", 0.7834, 0.8832, 0.6294], ["O", "1a", 0.8358, 0.3433, 0.6035], ["O", "1a", 0.8378, 0.34, 0.0945], ["O", "1a", 0.8757, 0.8253, 0.1307]], "relaxed_in": "r²SCAN+U (U = 1.7 eV on Mn, 1 eV on Cr and 1 eV on V)", "starting_structure": "a calculated one from the Alexandria database"}, "ground_state": {"method": "r²SCAN+U", "program": "dft", "energy_above_hull_meV_per_atom": 99, "band_gap_eV": 0.59, "magnetic_order": "ferromagnetic"}, "notes_on_the_results": {"notes": ["Both edges belong to the majority spin."]}, "run_times": {"this_property": ["HSE06 single point with band energies (24 atoms, 32 k-points, bands at 6 k-points, spin-polarised): 2.1 min on 16 vCPUs (AMD EPYC)."]}}